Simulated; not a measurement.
{"formula": "Tl3CuNb2Se12", "space_group": "P2_1/c", "property": "the gap and the moments in a hybrid functional", "method": {"name": "a hybrid functional, starting from the crystal as relaxed in r²SCAN+rVV10", "program": "dft", "settings": {"hybrid": "r2SCANh"}, "run_in": "r²SCANh", "as_run": ["The DFT code calculated the crystal as relaxed in r²SCAN+rVV10, with no atom moved, in r²SCANh, which has 10% exact exchange at every range, with the rest of exchange and correlation from r²SCAN."], "in_general": "Bands and any moments are made self-consistent in the hybrid from the ground state's magnetic order, with atoms held and without spin–orbit coupling. The less a crystal screens, the more exact exchange it needs. In our tests against 125 nonmagnetic solids' measured gaps, HSE06 was mostly nearer where PBE0 gave under 5 eV, which averaged 0.5 too wide. PBE0 was nearer above. Beyond 6.5 eV both fell short. The DFT code gives the levels and the moments, and our own scripts find the band edges among them.", "caveats": ["Spin–orbit coupling, which is left out, may narrow this gap. In our tests on 202 insulators with thallium, pooled over methods from PBE and r²SCAN to hybrids and G₀W₀, it took 0.15 eV off the gap in the median, and up to 1.0."]}, "notes": ["The DFT code calculated the crystal as relaxed in r²SCAN+rVV10, with no atom moved, in r²SCANh, which has 10% exact exchange at every range, with the rest of exchange and correlation from r²SCAN."], "structure": {"cell": {"a": 9.583, "b": 13.257, "c": 16.919, "beta": 117.73}, "sites": [["Tl", "4e", 0.1108, 0.0908, 0.2341], ["Tl", "4e", 0.2436, 0.5778, 0.9962], ["Tl", "4e", 0.3287, 0.1175, 0.8513], ["Cu", "4e", 0.1073, 0.188, 0.4279], ["Nb", "4e", 0.216, 0.7251, 0.2212], ["Nb", "4e", 0.4083, 0.2235, 0.5839], ["Se", "4e", 0.0032, 0.6407, 0.6309], ["Se", "4e", 0.0007, 0.1116, 0.0167], ["Se", "4e", 0.0615, 0.7059, 0.7992], ["Se", "4e", 0.0824, 0.564, 0.1585], ["Se", "4e", 0.1276, 0.2285, 0.573], ["Se", "4e", 0.3325, 0.7209, 0.6189], ["Se", "4e", 0.3512, 0.6587, 0.3947], ["Se", "4e", 0.3626, 0.6019, 0.8239], ["Se", "4e", 0.3606, 0.158, 0.4379], ["Se", "4e", 0.394, 0.0834, 0.0632], ["Se", "4e", 0.3895, 0.0662, 0.6698], ["Se", "4e", 0.4964, 0.6784, 0.2456]], "relaxed_in": "r²SCAN+rVV10", "starting_structure": "a measured one from the Crystallography Open Database"}, "values": {"band_gap_by_r²SCANh_in_eV": 1.69}, "notes_on_the_results": {"notes": ["Band gap (r²SCANh): 1.69 eV, indirect, from a point near k = (0, 0.33, 0) to a point near k = (0.5, 0.45, 0). The least direct gap is 1.71 eV, at Γ. Spin–orbit coupling, which is left out, may narrow this gap. In our tests on 202 insulators with thallium, pooled over methods from PBE and r²SCAN to hybrids and G₀W₀, it took 0.15 eV off the gap in the median, and up to 1.0. r²SCAN+rVV10's own gap is 1.16 eV, and its least direct gap is 1.18 eV. Here k is in the reciprocal axes of the conventional cell."]}, "run_times": {"this_calculation": ["r²SCANh single point with band energies (72 atoms, 2 k-points, bands at 3 k-points): 7.7 min on 32 vCPUs (Intel Xeon)."]}}